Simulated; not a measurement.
{"formula": "Hf4N3S", "space_group": "P6_3/mmc", "property": "plasma frequency and Fermi velocity", "method": {"name": "r²SCAN", "program": "The DFT code and BoltzTraP2 26.3.1", "known_error": "In our tests on 28 metals, its plasma frequencies missed the measured ones by 13% in the median and were mostly too high, most of all in the magnets Fe and FeSn, at 1.7 and 2.6 times the measured."}, "notes": ["BoltzTraP2 interpolated the bands from 10269 irreducible k-points. The sums over the Fermi surface are at 300 K, without spin–orbit coupling. The plasma frequency is Drude's, unscreened. All electrons are taken to have one mean free path λ, which isn't calculated. Correlations that make electrons heavier are left out."], "caution": "Some of these results are doubtful; see the notes after them.", "values": {"plasma_frequency_eV": 4.49, "rms_fermi_velocity_1e5_m_per_s": 5.36, "resistivity_times_mean_free_path_1e-16_ohm_m2": 13.9, "lowest_plasma_frequency_eV": 3.47, "highest_plasma_frequency_eV": 4.92, "resistivity_times_mean_free_path_along_best_axis_1e-16_ohm_m2": 11.7, "resistivity_times_mean_free_path_along_worst_axis_1e-16_ohm_m2": 22.2}, "structure": {"cell": {"a": 3.256, "c": 22.465}, "sites": [["Hf", "4e", 0, 0, 0.1696], ["Hf", "4f", "1/3", "2/3", 0.0594], ["N", "2a", 0, 0, 0], ["N", "4f", "1/3", "2/3", 0.6128], ["S", "2c", "1/3", "2/3", 0.25]], "relaxed_in": "r²SCAN", "starting_structure": "a calculated one from the Open Quantum Materials Database"}, "ground_state": {"method": "r²SCAN", "program": "dft", "energy_above_hull_meV_per_atom": 104, "magnetic_order": "none"}, "notes_on_the_results": {"notes": ["The plasma frequency is 4.92 eV in the ab plane and 3.47 along c, with a root mean square of 4.49. On their own k-mesh, these sums have 0.35 states per eV and atom at the Fermi level.", "The resistivity times λ is 11.7 × 10⁻¹⁶ Ω m² in the ab plane and 22.2 along c, with a harmonic mean of 13.9.", "These figures aren't quite converged: between the two densest k-meshes that were used, the lowest, the middle and the highest plasma frequency differ by 0.29, 0.01 and 0.01 eV, and their root mean square by 2%."]}, "run_times": {"this_property": ["r²SCAN single point with band energies, 23 runs (16 atoms, 288 k-points): from 18 s (bands at 48 k-points) to 2.1 min (bands at 1,339 k-points) on 16 vCPUs (Intel Xeon), summing to 24 min.", "BoltzTraP2, band interpolation and Boltzmann transport, 5 runs (16 atoms, 11 bands): from 4 s (48 irreducible k-points) to 19 s (1,450 irreducible k-points) on 4 vCPUs (AMD EPYC), summing to 41 s.", "BoltzTraP2, band interpolation and Boltzmann transport, 2 runs (16 atoms, 11 bands): 2.0 min (4,018 irreducible k-points) and 10 min (10,269 irreducible k-points) on 32 vCPUs (AMD EPYC).", "Together these used 13 vCPU-hours."]}}